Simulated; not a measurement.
{"formula": "HfAs8O18", "space_group": "C2/c", "property": "relaxed structure and formation energy", "method": {"name": "r²SCAN", "program": "dft", "known_error": "On oxides and halides in our tests, it missed measured formation enthalpies by 0.07 eV per atom and volumes by 1% on average. Its competing phases and elements may have used any of our builds. Put on one zero, their energies agreed within 0.13 meV per atom in nine of ten, but about one magnetic run in fifty ended in another state."}, "notes": ["A learned potential took the relaxation's first steps, and DFT finished it. No distortion of lower symmetry was looked for, except any that an order of spins or orbitals brings, so the crystal may be unstable against one.", "The values with spin–orbit coupling rest on a further run, with no atom moved. All the others leave it out.", "The hull is built from a list of measured and predicted phases of these elements, in the same method. Most of those were relaxed by a learned potential and then loosely by DFT, which in a few left the potential's cell as it was.", "In our tests the cohesive energies of 22 transition metals missed by 0.4 eV per atom on average, and a compound carries its elements' errors in proportion.", "A label such as As1 counts that element's sites, in the structure's order.", "The formation energy is relative to hcp Hf, black As (not its usual form) and O₂ molecules.", "Our list of phases has no other structure of this formula, so none was compared.", "The gap in r²SCAN is typically 20 to 30% too narrow, by our tests."], "values": {"formation_energy_eV_per_atom": -1.555, "energy_above_hull_meV_per_atom": 0, "cohesive_energy_eV_per_atom": 4.53, "band_gap_eV": 4.11, "gap_is_direct": false, "least_direct_gap_eV": 4.25, "density_g_per_cm3": 4.77, "volume_Å3_per_atom": 13.73, "magnetic_order": "none", "formation_energy_with_spin_orbit_eV_per_atom": -1.553, "band_gap_with_spin_orbit_eV": 4.11, "least_direct_gap_with_spin_orbit_eV": 4.25, "dimensions_of_bonding": 3, "is_polar": false, "nearest_neighbours_Å": {"As–O": 1.66, "Hf–O": 2.16}, "neighbours": {"Hf": "8 O (4 at 2.16, 2 at 2.18 and 2 at 2.29 Å) [HfO₈ square antiprism]", "As1 and As3": "4 O at 1.66 to 1.73 Å [AsO₄ tetrahedron, angles 101 to 121°]", "As2 and As4": "3 O at 1.78 to 1.83 Å [AsO₃ trigonal pyramid]", "O1, O2, O5 and O6": "1 As at 1.66 to 1.67 Å and 1 Hf at 2.16 to 2.29 Å (As–O–Hf 127 to 133°)", "O3, O4, O7, O8 and O9": "2 As at 1.72 to 1.83 Å (125 to 135° apart)"}, "lowest_mixture_of_other_formulas": [{"formula": "AsO2", "space_group": "Pnma", "share_of_atoms": 0.444, "formation_energy_eV_per_atom": -1.238, "structure_is_from": "the Materials Project"}, {"formula": "HfAs2O7", "space_group": "P2_1/c", "share_of_atoms": 0.37, "formation_energy_eV_per_atom": -2.077, "structure_is_by_analogy": true}, {"formula": "As2O3", "space_group": "P2_1/c", "share_of_atoms": 0.185, "formation_energy_eV_per_atom": -1.265, "structure_is_from": "the Materials Project"}], "energy_above_that_mixture_meV_per_atom": -1}, "structure": {"cell": {"a": 17.928, "b": 4.88, "c": 17.132, "beta": 98.29}, "sites": [["Hf", "4e", 0, 0.2089, 0.25], ["As", "8f", 0.0029, 0.284, 0.6007], ["As", "8f", 0.125, 0.3014, 0.4823], ["As", "8f", 0.1425, 0.2919, 0.7741], ["As", "8f", 0.1953, 0.3327, 0.1364], ["O", "8f", 0.0355, 0.0245, 0.8559], ["O", "8f", 0.0458, 0.4593, 0.1542], ["O", "8f", 0.0672, 0.1385, 0.5476], ["O", "8f", 0.0687, 0.3878, 0.9718], ["O", "8f", 0.0898, 0.4639, 0.3072], ["O", "8f", 0.0984, 0.0259, 0.7276], ["O", "8f", 0.1955, 0.4354, 0.5558], ["O", "8f", 0.2021, 0.1931, 0.8572], ["O", "8f", 0.206, 0.4108, 0.7153]], "relaxed_in": "r²SCAN", "before_relaxation": {"source": "a guess, made by putting other elements into another crystal's structure, and relaxing or resizing it with learned potentials", "space_group": "C2/c", "cell": {"a": 17.947, "b": 4.905, "c": 17.124, "beta": 98.31}, "sites": [["Hf", "4e", 0, 0.208, 0.25], ["As", "8f", 0.0029, 0.2846, 0.6002], ["As", "8f", 0.1254, 0.3038, 0.482], ["As", "8f", 0.1422, 0.2927, 0.7741], ["As", "8f", 0.1949, 0.3308, 0.1367], ["O", "8f", 0.0352, 0.0273, 0.8556], ["O", "8f", 0.0455, 0.459, 0.1538], ["O", "8f", 0.0674, 0.1394, 0.5473], ["O", "8f", 0.0687, 0.3864, 0.9726], ["O", "8f", 0.09, 0.4623, 0.307], ["O", "8f", 0.0985, 0.0266, 0.7278], ["O", "8f", 0.195, 0.4361, 0.5566], ["O", "8f", 0.2023, 0.1945, 0.857], ["O", "8f", 0.2056, 0.4119, 0.7153]]}}, "notes_on_the_results": {"notes": ["Through its 8 O, Hf shares corners with 8 As. Through their 4 O, As1 and As3 each share corners with 2 Hf and 2 As (As–O–As 125 to 131°). Through their 3 O, As2 and As4 each share corners with 3 As (As–O–As 125 to 135°).", "The relaxed crystal is itself among the listed phases, one built by analogy with a form of ThAs₈O₁₈.", "No moments survive from a start with parallel spins.", "The band gap is indirect, from Γ to a point near k = (0, 0.5, 0). The least direct gap lies at the zone-boundary point k = (0.5, 0.5, 0). Here k is in the reciprocal axes of the conventional cell."]}, "run_times": {"relaxation_and_ground_state": ["The learned potential PET-MAD, first guess at the structure, which DFT may not use (54 atoms): 18 s on 4 vCPUs (AMD EPYC).", "r²SCAN single point, 3 runs (54 atoms): from 7 s (15 k-points) to 23 s (60 k-points) on 16 vCPUs (AMD EPYC), summing to 45 s.", "r²SCAN relaxation (54 atoms, 15 k-points, 6 steps): 16 s on 16 vCPUs (AMD EPYC).", "r²SCAN single point with band energies, 3 runs (54 atoms, 15 k-points): from 19 s (bands at 35 k-points) to 23 s (bands at 36 k-points) on 16 vCPUs (AMD EPYC), summing to 61 s.", "r²SCAN+SOC single point with band energies (54 atoms, 15 k-points, bands at 10 k-points): 55 s on 16 vCPUs (AMD EPYC).", "Together these used 48 vCPU-minutes."]}}